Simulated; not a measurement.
{"formula": "CuNb2O6", "space_group": "Pbcn", "property": "surface energy and band edges", "of": {"face": "(0 0 1)", "termination": "O, with O at 0.37 Å and O at 0.61 Å beneath it as cut"}, "method": {"name": "r²SCAN on a slab, with HSE06 for the band edges that are marked so", "program": "dft", "known_error": "Magnets with a gap are untested, and on ten faces of other crystals ionisation energies were on average 0.8 eV too low in r²SCAN and 0.4 eV off in HSE06, and up to 1.7 and 1.1 too low."}, "notes": ["The slab was started in the crystal's magnetic order, and no other was tried at the face.", "The moments are sizes, for each element's outermost atoms, however deep those lie. Each is within a sphere whose radius is about 0.4 of its atom's shortest bond, so a change in that bond at the face changes the value by that alone.", "The cut breaks 10.1 Nb–O (1.95 to 2.05 Å) and 5.0 Cu–O (2.44 Å) bonds per nm², for the two new faces together.", "The slab's atoms weren't shaken in DFT, so any distortion that orders the orbitals at the face may have been missed. In our tests with a U on six faces whose ions have a choice of orbitals, shaking lowered two surface energies, by 12 and 23%.", "The slab is bare and stoichiometric. A learned potential (PET-OMat) chose its cut and starting positions, from which r²SCAN relaxed it, with its middle held. A reconstruction may have been missed.", "The remaining notes are on the crystal's structure and ground state.", "r²SCAN can choose the wrong magnetic order, or give one to a crystal that really has none."], "caution": "Some of these results are doubtful; see the notes after them.", "values": {"surface_energy_J_per_m2": 1.14, "ionisation_energy_eV": 6.85, "electron_affinity_eV": 5.44, "ionisation_energy_hse06_eV": 8.12, "electron_affinity_hse06_eV": 4.33, "gap_at_face_eV": 1.41, "tensile_surface_stress_averaged_over_directions_N_per_m": 1.6, "outer_atoms_move_out_from_slab_middle_A": {"O": -0.04}, "moment_within_spheres_of_topmost_atoms_μB": {"Cu": 0.67}, "their_moment_within_spheres_in_the_crystal_μB": {"Cu": 0.69}}, "structure": {"cell": {"a": 14.133, "b": 5.605, "c": 5.138}, "sites": [["Cu", "4c", 0, 0.1694, 0.25], ["Nb", "8d", 0.1594, 0.3151, 0.7106], ["O", "8d", 0.0843, 0.09, 0.8449], ["O", "8d", 0.0919, 0.399, 0.3918], ["O", "8d", 0.2408, 0.3687, 0.0366]], "relaxed_in": "r²SCAN", "starting_structure": "a measured one from the Crystallography Open Database", "slab": {"atoms": 108, "thickness_A": 15.4, "surface_cell": {"a": 5.6, "b": 14.13, "gamma": 90.0}}}, "ground_state": {"method": "r²SCAN", "program": "dft", "energy_above_hull_meV_per_atom": 6, "magnetic_order": "antiferromagnetic"}, "notes_on_the_results": {"notes": ["The surface stress isn't converged with thickness: a thinner slab gives 1.0 N/m.", "The remaining notes are on the crystal's structure and ground state.", "Without a U, the gap in r²SCAN of a compound with moments on an open d shell can be several times too narrow."]}, "run_times": {"this_property": ["The learned potential PET-OMat, first guess at the structure, which DFT may not use (36 atoms): 11 s on 4 vCPUs (Intel Xeon).", "The learned potential PET-OMat, screening and relaxations of candidate slabs, 4 runs: from 3.1 min (at most 96 atoms, 1 face) to 15 min (at most 200 atoms, 9 faces) on 16 vCPUs (AMD EPYC), summing to 28 min.", "r²SCAN relaxation in a fixed cell, 8 runs (spin-polarised, cell with vacuum): from 3.2 min (36 atoms, 12 k-points, 10 steps) to 83 min (108 atoms, 10 k-points, 11 steps) on 16 vCPUs (AMD EPYC), summing to 4.7 h.", "r²SCAN relaxation in a fixed cell (108 atoms, 24 k-points, spin-polarised, cell with vacuum, 10 steps): 2.6 h on 32 vCPUs (AMD EPYC).", "r²SCAN single point, 14 runs (spin-polarised): from 41 s (36 atoms, 32 k-points) to 81 min (72 atoms, 44 k-points, cell with vacuum) on 16 vCPUs (AMD EPYC), summing to 2.4 h.", "r²SCAN single point (108 atoms, 44 k-points, spin-polarised, cell with vacuum): 44 min on 32 vCPUs (AMD EPYC).", "r²SCAN single point with band energies, 3 runs (spin-polarised, cell with vacuum): from 17 min (72 atoms, 16 k-points, bands at 38 k-points) to 48 min (108 atoms, 12 k-points, bands at 22 k-points) on 16 vCPUs (AMD EPYC), summing to 87 min.", "r²SCAN single point with band energies (36 atoms, 18 k-points, bands at 1 k-point, spin-polarised): 63 s on 4 vCPUs (AMD EPYC).", "HSE06 single point with band energies (36 atoms, 18 k-points, bands at 2 k-points, spin-polarised): 12 min on 16 vCPUs (AMD EPYC).", "HSE06 single point, 2 runs (spin-polarised, cell with vacuum): 13 min (36 atoms, 9 k-points) and 57 min (72 atoms, 3 k-points) on 16 vCPUs (AMD EPYC).", "HSE06 single point (72 atoms, 8 k-points, spin-polarised, cell with vacuum): 6.7 h on 32 vCPUs (AMD EPYC).", "r²SCAN relaxation in a fixed cell, with its SCF unconverged (108 atoms, 24 k-points, spin-polarised, cell with vacuum): 52 min on 32 vCPUs (AMD EPYC).", "r²SCAN relaxation in a fixed cell, out of memory (108 atoms, 24 k-points, spin-polarised, cell with vacuum): 11 s on 32 vCPUs (AMD EPYC).", "Together these used 516 vCPU-hours.", "These runs were for 4 cuts of its faces together."]}}